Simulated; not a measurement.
{"formula": "Y12Cu6Ga", "space_group": "Im-3", "property": "orbital make-up of the electronic states", "method": {"name": "r²SCAN, with Löwdin's projections of the states", "program": "our DFT code", "known_error": "In our tests on 61 crystals, our DFT code and VASP agreed within 0.05 eV on a centre and 1 point on a share nine times in ten, but another choice of orbitals often changes a share by 10 to 60% of itself, and typically moves a centre by 0.1 eV, or by 0.3 for an early metal's d and 0.7 for a metal's p."}, "notes": ["Our DFT code projects the states on free atoms' orbitals, made orthogonal by Löwdin's method, and our own script averages over energy, so counts and shares are approximate.", "A shell's centre is the mean energy of the middle 80% of its filled states, over all its element's atoms, and its marks are the means around their 10% and 90% points. Its count includes its share of the bonds, so a formally empty shell has one too.", "Energies are from the Fermi level, and states are counted down to −12 eV, or −17 for Y 4d, Ga 4s and Ga 4p. A shell may have gaps between its marks, so its centre is a mean and needn't be a level. Weight in a distant band can pull a mark far out, and the centre too.", "Densities of states are of both spins, and are converged to about 5%, except beside narrow peaks and in dips. Those at the Fermi level are averaged over about 0.1 eV, so beside a steep edge they take in its tail.", "The rest of the states lies in shells that aren't named, such as most elements' outer s, or in no orbital, as between the atoms. Most metals' empty p shells aren't projected on, so their neighbours' counts and shares take in part of that weight.", "The d shell of Y is wide enough to take in part of the neighbours' states, so its weight in the filled states and at the Fermi level can be too high."], "structure": {"cell": {"a": 9.83}, "sites": [["Y", "24g", 0, 0.1873, 0.2974], ["Cu", "12e", 0.1235, 0, 0.5], ["Ga", "2a", 0, 0, 0]], "relaxed_in": "r²SCAN", "starting_structure": "a calculated one from the Alexandria database"}, "values": {"filled_shells": {"Y 4d": {"electrons_per_atom": 2.1, "centre_eV": -1.51, "lower_mark_eV": -3.9, "upper_mark_eV": -0.4}, "Cu 3d": {"electrons_per_atom": 9.7, "centre_eV": -3.57, "lower_mark_eV": -4.0, "upper_mark_eV": -3.0}, "Ga 4s": {"electrons_per_atom": 1.3, "centre_eV": -6.06, "lower_mark_eV": -6.5, "upper_mark_eV": -4.2}, "Ga 4p": {"electrons_per_atom": 2.8, "centre_eV": -1.55, "lower_mark_eV": -3.0, "upper_mark_eV": -0.5}}, "states_at_the_fermi_level_per_eV_per_atom": 0.44, "mean_states_per_eV_per_atom_in_ranges_from_the_fermi_level": {"−1.5 to 0 eV": 0.77, "−0.3 to 0 eV": 0.4, "0 to 0.3 eV": 0.89, "0 to 1.5 eV": 1.09}, "shares_at_the_fermi_level_percent": {"Y 4d": 70, "Cu 3d": 5, "Ga 4p": 2, "the rest": 23}, "states_at_the_fermi_level_per_eV_per_atom_of_its_element": {"Y 4d": 0.49, "Cu 3d": 0.068, "Ga 4s": 0.02, "Ga 4p": 0.18}}, "ground_state": {"method": "r²SCAN", "program": "our DFT code", "energy_above_hull_meV_per_atom": 23, "magnetic_order": "none"}, "notes_on_the_results": {"notes": ["Within 1.5 eV of the Fermi level the density of states, per eV and atom and averaged over about 0.1 eV, is highest (1.70) at +0.75 eV. Within 1.5 eV of the Fermi level it is lowest (0.29) at the lower end of that range."]}, "run_times": {"this_property": ["Our DFT code, r²SCAN single point with density of states (19 atoms, 5×5×5 k-mesh, 10×10×10 k-mesh for the density of states): 50 s on 16 vCPUs (Intel Xeon)."]}}